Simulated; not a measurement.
{"formula": "CaLu2O4", "space_group": "Pnma", "property": "effective masses", "method": {"name": "r²SCAN without spin–orbit coupling or phonons, as the bare bands' conductivity masses, averaged over each edge's carriers at 300 K", "program": "The DFT code and BoltzTraP2 26.3.1", "known_error": "In our tests against HSE06 with spin–orbit coupling, r²SCAN's mean masses were 8% off for the electrons of 12 semiconductors and 13% off for the holes of nine, which were mostly too light."}, "notes": ["A carrier's mass is the harmonic mean over directions.", "The distance to the next band is the least at one k-point, among the states within 0.1 eV of the edge.", "r²SCAN puts lutetium's filled 4f level too high, so it may form the valence top here or mix into it, where a real crystal's doesn't.", "The remaining notes are on the crystal's structure and ground state.", "The gap in r²SCAN is typically 20 to 30% too narrow, by our tests."], "values": {"electron_mass_mₑ": 0.81, "electron_masses_by_direction_mₑ": {"along b": 0.56, "along c": 0.85, "along a": 1.4}, "electron_density_of_states_mass_mₑ": 0.85, "effective_density_of_conduction_states_at_300_K_per_cm3": 2e+19, "conduction_bottom_at": "Γ", "distance_to_the_next_conduction_band_eV": 0.38, "hole_mass_mₑ": 2.7, "hole_masses_by_direction_mₑ": {"along a": 1.7, "along c": 3.5, "along b": 4.4}, "hole_density_of_states_mass_mₑ": 3.8, "effective_density_of_valence_states_at_300_K_per_cm3": 1.9e+20, "valence_top_at": "Γ", "distance_to_the_next_valence_band_eV": 0.0}, "structure": {"cell": {"a": 9.695, "b": 3.285, "c": 11.549}, "sites": [["Ca", "4c", 0.2454, 0.25, 0.1489], ["Lu", "4c", 0.0771, 0.25, 0.8895], ["Lu", "4c", 0.0783, 0.25, 0.3875], ["O", "4c", 0.0783, 0.25, 0.58], ["O", "4c", 0.2868, 0.25, 0.8186], ["O", "4c", 0.3686, 0.25, 0.5216], ["O", "4c", 0.4906, 0.25, 0.2857]], "relaxed_in": "r²SCAN", "starting_structure": "a measured one from the Crystallography Open Database"}, "ground_state": {"method": "r²SCAN", "program": "dft", "energy_above_hull_meV_per_atom": 32, "magnetic_order": "none"}, "run_times": {"this_property": ["r²SCAN single point with band energies, 6 runs (28 atoms, 24 k-points): from 26 s (bands at 40 k-points) to 2.2 min (bands at 320 k-points) on 16 vCPUs, summing to 7.8 min.", "r²SCAN single point with band energies (28 atoms, 24 k-points, bands at 1 k-point): 20 s on 4 vCPUs (AMD EPYC).", "BoltzTraP2, band interpolation and Boltzmann transport (28 atoms, 12 bands, 429 irreducible k-points): 14 s on 4 vCPUs (Intel Xeon).", "Together these used 2.1 vCPU-hours."]}}